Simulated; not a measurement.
{"formula": "SrZnF5", "space_group": "C2/c", "property": "lattice thermal conductivity", "of": {"temperature_K": 300}, "method": {"name": "harmonic phonons by finite displacements in r²SCAN", "program": "Our DFT code for the forces and phonopy 4.13 for the interpolation, with our own scripts for the force constants and sums", "known_error": "In our tests of r²SCAN, 11 of 136 crystals with a measured structure had an imaginary mode, and in 7 crystals whose lowest mode was at 20i to 73i cm⁻¹, VASP's lay within 9 cm⁻¹ of it."}, "notes": ["Its magnetic state has less symmetry than its space group, as has any distortion that comes with it, which can split modes, and where it makes two kinds of one named point, the softer is listed.", "Wavevectors q are in the reciprocal axes of the conventional cell.", "The remaining notes are on the crystal's structure and ground state.", "r²SCAN can choose the wrong magnetic order, or give one to a crystal that really has none."], "caution": "Some of these results are doubtful; see the notes after them.", "structure": {"cell": {"a": 9.33, "b": 6.565, "c": 8.013, "beta": 115.43}, "sites": [["Sr", "4e", 0, 0.4487, 0.25], ["Zn", "4a", 0, 0, 0], ["F", "4e", 0, 0.069, 0.25], ["F", "8f", 0.008, 0.291, 0.9721], ["F", "8f", 0.2166, 0.013, 0.6098]], "relaxed_in": "r²SCAN", "starting_structure": "a calculated one from the Alexandria database"}, "values": {"conductivity_W_per_m_K": null}, "ground_state": {"method": "r²SCAN", "program": "our DFT code", "energy_above_hull_meV_per_atom": 59, "magnetic_order": "antiferromagnetic"}, "notes_on_the_results": {"notes": ["No conductivity was calculated, since the Boltzmann equation needs every phonon to be real.", "With so small a gap the electrons are smeared by 0.15 eV, as a metal's are, which can put some of them across it.", "There are imaginary modes at 4 of the 8 wavevectors that were calculated. The lowest calculated mode is 26i cm⁻¹ at q = (1/2, 1/2, 0). It has 100% of its kinetic energy on F. F moves furthest. So the crystal would distort at 0 K, unless zero-point motion prevents it. Heat can make such a structure stable, which harmonic phonons can't show.", "The remaining notes are on the crystal's structure and ground state.", "In r²SCAN, a gap as narrow as this crystal's is often half the real one, or less."]}, "run_times": {"this_property": ["Our DFT code, r²SCAN single point, 414 runs (spin-polarised): from 23 s (28 atoms, 128 k-points) to 3.0 min (56 atoms, 120 k-points) on 16 vCPUs, summing to 10 h.", "phonopy, phonon spectrum and thermal properties from given force constants (14 atoms): 3 s on 4 vCPUs (Intel Xeon).", "phonopy, phonon density of states from given force constants (14 atoms): 2 s on 4 vCPUs (AMD EPYC).", "Together these used 166 vCPU-hours."]}}